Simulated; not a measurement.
{"film": "Ir", "face": "Ir(111)", "precursor": "Ir(C2H4)2Cp", "co_reactants": ["N2H4"], "abbreviations": {"CpH": "cyclopentadiene, C5H6", "Cp": "cyclopentadienyl, C5H5"}, "about": "A calculated cycle of thermal atomic layer deposition (ALD), in growth on one face of the film itself, so it says nothing of nucleation on another material. Its values are calculated, and use a measurement only where they say so. The precursor and the process may never have been tried, and volatility wasn't calculated. * marks an adsorbed species, (g) a gas and (s) a solid. Formulas show which atoms are joined, and no multiple bonds.", "caveat": "In rev-vdW-DF2's tests of this slab with Cl, CO and an adatom, a finer k-mesh than the energies' moved an energy of adsorption by up to 0.02 eV (1.0%), a wider cell (where the site was the same) by 0.05 eV (2.3%), and more held layers by 0.06 eV (2.9%), where the percentages are of those energies' mean size.", "series": ["Thermal ALD on Ir(111) with N2H4, in which the metal's precursor changes", "Thermal ALD on Ir(111) from Ir(C2H4)2Cp, in which the co-reactant changes", "Thermal ALD from Ir(C2H4)2Cp and N2H4, in which the film or its face changes"], "conditions": "Ir(C2H4)2Cp at 10 Pa for 2 s, then N2H4 at 100 Pa for 10 s, each followed by 5 s in vacuum.", "method": {"slab": "The slab was cut from the crystal at rev-vdW-DF2's lattice (a = 3.859 Å), and is 11.1 Å thick, with its lowest 67% of atoms held.", "dft": "Plane-wave PAW DFT in our DFT code. Each adsorbed fragment and each step was calculated alone on a slab about 11 to 14 Å wide. Learned potentials proposed poses and paths, and rev-vdW-DF2 gave the structures and the adsorbates' harmonic vibrations. r²SCAN+rVV10, optB88-vdW and RPBE are single points on those. optB88-vdW is close kin to rev-vdW-DF2, so their agreement shows little. RPBE has no dispersion, and can leave a molecule unbound on those structures, which acts as a false barrier to its landing, so its kinetics means little for bulky precursors.", "network": "The steps were listed by rule: the loss of each ligand, the scissions of small fragments, chosen transfers of H and of ligands, and the ways to volatile products. A step outside that list may be faster. A metal complex or silane that any of our cycles doses is taken only in the pose in which it lands, even where a step makes it on the face. Some have a form that is lower by 0.2 to about 2 eV, so such a step can be far too slow. A larger ligand breaks down only by the one or two routes that a rough search with the learned potential PET-MAD found easiest, and takes H in one order. That choice matters: for one Ru precursor, adding other cycles' carbon fragments cut the growth 7 to 600 times, and the precursor's own deposition thousands of times.", "rates": "Harmonic transition-state theory, on the adsorbates' own modes less a saddle's lowest, with those under 50 cm⁻¹ raised to that, and ideal gases with their full entropy. There's no tunnelling, and equivalent paths count once. Diffusion and a molecule's landing in its adsorbed state are assumed to have no barrier. An atom joins or leaves a solid, with no barrier, as a bare adatom. On a flat face a lone one usually lies well above the solid, so the last ligand may leave more easily at a real step or island. A metal atom can also do so with one of the face's O, as at a kink, and in a further run with one halogen. Either can give etching, which may or may not be real. Where DFT's layers of a compound film's own elements, or of Al or Zn, gather into islands, atoms also pass straight between those and the solids, which can speed etching as well as growth, though a step's values are a lone adatom's. Other atoms first have to leave theirs.", "simulation": "Our own mean-field rate equations, with 15 sites a nm² and nothing fitted to measurements, ran from the clean face for up to 100 cycles. Residues can go on building up for thousands, so even a growth that isn't marked as still changing may later fall, or stop. By-products never return, one with a metal, Si or B but no C or H leaves no faster than its vapour pressure in that functional allows (where it isn't also a reactant, and the calculated solids and 100 Pa of O2 can make it up; RPBE's is often many powers of ten above the others', and can give false etching), and the face keeps its structure. In a cycle, residues stay on top and block the face, and a solid that their chemical potentials favour is only noted. The precursor was also run by itself, on the steps that all its cycles on this face share, and once more with its metal's carbides, nitrides, oxides and phosphides free to grow and one atomic layer of the film within reach. Any carbon of its own can also become graphite, with no barrier, in a third such run, and in no other. In those three its own O, and its N except on a nitride, are crowded as its other fragments are. No other solid has a surface of its own, so the model can miss the growth of an oxide that ends a real window. The cycles ended sooner only where they repeated exactly, or were very slow to integrate. Any others are marked as still changing if their deposit varied by over 5% plus 0.005 atoms a nm² in the last 30, unless they swing. A swing's mean can depend on the time steps. Bare foreign adatoms that are under 1e-20 a site name no solid, unless the face also holds islands of them, or bare carbon chains.", "crowding": "A fragment's binding weakens as in DFT's layers of it, or of one with the same two or more atoms other than H, and steeply beyond the densest, which a small cell can make too sharp for a large ligand. Any other, and NH3, is raised by the layer's spreading pressure times its van der Waals footprint, and if it's volatile by at most its binding. Any attraction in DFT's layers is left out, unless single atoms gather into islands. A gas with a calculated vapour pressure counts as volatile above 1e-4 Pa, a sharp switch that can itself start or stop the growth. Only this cycle's own layers lend their curves, so another cycle on this face may crowd the same fragment differently. A molecule that may lie on top of the layer takes almost no room, so one that evaporates slowly can pile up past a layer. A metal complex's saddle is raised as its reactants are, and any other by the mean of its two sides. There are no hydrogen bonds between unlike species, so NH3 and H2O are hindered too much. In 5678 of our rev-vdW-DF2 calculations of a fragment or a saddle in a layer of another, made after this rule was chosen, the mean rise was 0.52 eV, and 0.80 eV by this rule, whose mean error was 0.50 eV (77% of the rises' mean size). 40% of those layers were of O, CO, Cl or F, and 75% on pure metals. A full layer can jam, since a step's products need their whole size in it, which can give a false lack of growth. Growth can be very sensitive to those sizes: making one residue 7% smaller cut one cycle's a hundredfold, and giving fragments that differ only in H their own sizes, in place of one, moved some onsets by over 200 K, in several functionals alike. The model also assumes that H crowds only H, that bare metal atoms crowd only each other, that a co-reactant's own O, N, halogen, Si, B, Al or Zn species crowd only each other (but for O beside a halide or oxide precursor), and that all the rest crowd each other. In DFT's layers those groups do crowd each other. The assumption stands in for a real layer's defects and for reactions on top of it, so the groups' amounts can add up to more than a real face holds. One further run has a single group. Where a layer was calculated in two cells, and its lone fragment binds more strongly in the wider one than in the narrower, that gain is left out, as is any smaller repulsion."}, "checks_against_measurements": ["This model missed our pass mark against published processes (70% of each outcome right, and temperatures within 50 K, better than guessing their median and 75% in order). So did an earlier version, whose cases guided its changes. It ran at its own doses, on flat faces, and is fitted to no case, but wasn't built blind to any. Growth counted, self-limited or not, at any temperature that the paper tried, unless one foreign solid stayed favoured. The figures are rev-vdW-DF2's. Its new cases are too few for a pass. Of 6 processes that grew the metal, it grew it in 3, but all of those are just old cases with one more dose. In 6 that grew an oxide or a nitride, it grew no metal, but nothing else either. For 7 precursors, its temperatures of decomposition were a mean 219 K from the published ones (42% of the absolute temperature; +162 K with its sign), or 120 K (23%; +40 K) if their carbon can become graphite, against 85 K for guessing their median. Many of the published ones are only upper bounds, and one is disputed. On the old cases, which are no test of the changes, it grew the metal in 19 of the 24 that did (RPBE in 4, and rev-vdW-DF2 in 2 if every adsorbate crowds every other), and wrongly in 3 of the 11 that didn't. It was off by 78 K (16%; +58 K) in 18 lowest reported temperatures of growth, against 47 K for guessing, and by 267 K (50%; +255 K) in 8 of decomposition, or 126 K (24%; +37 K) with graphite, against 86 K. Temperatures outside 50 to 650 °C count as those ends, and without graphite 9 of the 15 precursors didn't decompose below 650 °C. Most of the processes that grew the metal burn the ligands of Ru, Rh or Ir, and none confirms the model's growth from a chloride, or of a silicide or an aluminide.", "Against the tabulated enthalpies of 26 whole reactions of 12 precursors (halides, carbonyls and RuO₄), for each molecule of precursor, the mean absolute error was 1.57 eV (47% of the mean size) in rev-vdW-DF2, 1.59 (47%) in r²SCAN+rVV10, 1.94 (57%) in optB88-vdW and 1.76 (52%) in RPBE. Every one was too far uphill in every method, so the methods' spread doesn't show this error. VASP repeated three of them in all but RPBE, and was a further 0.05 to 0.36 eV uphill (2% to 13% of the error). In rev-vdW-DF2, 93 differences between them of over 0.3 eV (5.1 on average) were 15% off, and 95% had the right sign. So rev-vdW-DF2 missed our pass mark (0.5 eV and 15%). For 3 that burn two precursors' ligands, the mean absolute error was 5.53 eV (8.9% of the mean size) in rev-vdW-DF2, 4.46 (7.1%) in r²SCAN+rVV10, 5.67 (9.1%) in optB88-vdW and 4.88 (7.8%) in RPBE. So rev-vdW-DF2 missed our pass mark (the same).", "Against 15 barriers of small molecules on Ru, Rh, Ir and NiAl, derived from measurements (three are those of functionals that match molecular beams, one of them RPBE), the mean absolute error was 0.41 eV (46% of the mean size) in rev-vdW-DF2, 0.50 (55%) in r²SCAN+rVV10, 0.35 (39%) in optB88-vdW and 0.16 (18%) in RPBE. On average rev-vdW-DF2 put the 7 from the gas 0.56 eV (77%) too low, the 5 splittings on the surface 0.29 eV (31%) too low and the 3 recombinations 0.28 eV (22%) too high. In rev-vdW-DF2, 29 differences between them of over 0.2 eV (0.87 on average) were 58% off, and 86% had the right sign. So rev-vdW-DF2 missed our pass mark (0.2 eV and 25%, with differences under 50% off and 85% right in sign). RPBE met it. Trends between faces are barely tested. No measured case had a halogen, a precursor or a large ligand, or was on Mo or a silicide.", "Against 9 binding energies of H, O and small molecules on Ru, Rh and Ir, derived from measurements, the mean absolute error was 0.33 eV (29% of the mean size) in rev-vdW-DF2, 0.49 (43%) in r²SCAN+rVV10, 0.33 (29%) in optB88-vdW and 0.29 (25%) in RPBE. In rev-vdW-DF2, all of them were too strong. RPBE's error is mostly that of NH₃ and two alkanes, which it binds too weakly or not at all. In rev-vdW-DF2, 7 differences between them of over 0.2 eV (0.61 on average) were 25% off, and 100% had the right sign. So rev-vdW-DF2 missed our pass mark (0.2 eV and 25%, with differences under 50% off and 85% right in sign). Trends between faces are barely tested. No measured case had a halogen, a precursor or a large ligand, or was on Mo or a compound."], "this_network": {"fragments": 63, "steps": {"with a saddle": 84, "with no saddle on their lowest proposed path": 1, "with an estimated top": 4}, "layers": 14}, "how_steps_are_given": "Each functional's list is the reaction energy and the barrier (electronic, in eV), and log10 of the rate constant per second at 200, 300 and 400 °C. All are for the bare face, and count from reactants that lie apart, so crowding changes them. A rate is the constant times each reactant's coverage, and a landing's is for one site at its dose's pressure. The bonds and the prefactor are rev-vdW-DF2's, and the prefactor goes with the electronic barrier at 300 °C. The lists of fastest steps rank only scissions, chosen transfers and desorption, and not additions or most other reverse steps, which may be faster.", "cycle": {"simulation": "rev-vdW-DF2's at 375 °C", "outcome": "self-limited growth", "its last cycle's balance for each Ir atom, to two figures, without traces but with side reactions, which an endless supply of gas can make huge": "Ir(C2H4)2Cp(g) + 65000 N2H4(g) → Ir(s) + 0.21 C2H4(g) + 3600 NHNH(g) + 8.6 HCN(g) + 120000 H2(g) + 58000 N2(g) + 7000 NH3(g)", "route": "One closed route along that cycle's net flows, for one unit of Ir. Others run beside it, so its net reaction needn't be the balance.", "net": {"reaction": "Ir(C2H4)2Cp(g) + 9/2 N2H4(g) → Ir(s) + 9 HCN(g) + 11 H2(g)", "electronic energy, and free energy at 200, 300 and 400 °C with each gas at 1 bar, in eV": {"rev-vdW-DF2": [9.57, -2.95, -4.96, -6.99], "r²SCAN+rVV10": [11.11, -1.42, -3.42, -5.45], "optB88-vdW": [8.65, -3.88, -5.88, -7.91], "RPBE": [8.06, -4.46, -6.47, -8.5]}, "agreement": "The functionals agree on the sign at 300 °C, where they differ by up to 3.05 eV, or 59% of its mean size.", "by_other_methods": {"about": "Enthalpy at 298 K, partly from measurement. The gases and the solid's free atoms are in each method, in Gaussians, with rev-vdW-DF2's vibrations. The atoms condense by their elements' measured enthalpies of sublimation (CRC Handbook, 2000), and a compound forms from its elements in rev-vdW-DF2. It has no spin–orbit coupling, whose lowering of a heavy atom would put deposition further downhill. No rate or simulation uses it. Against the tabulated enthalpies of 12 reductions of gaseous halides and oxides by H₂, the mean absolute error was 0.46 eV (20% of the mean size) in ωB97M-V, 0.55 (23%) in ωB97M(2) and 0.35 (15%) in CCSD(T). So ωB97M-V missed our pass mark (0.5 eV and 15%). On the 26 reactions by which the slabs' methods were checked, the mean absolute error was 0.72 eV (21% of the mean size) in ωB97M-V, 0.85 (25%) in ωB97M(2) and 0.32 (9.4%) in CCSD(T). On the 3 that burn ligands, the mean absolute error was 1.68 eV (2.7% of the mean size) in ωB97M-V, 1.68 (2.7%) in ωB97M(2) and 0.32 (2.1%) in CCSD(T) (on the 1 that gave a value). No scored case had Rh or Ir.", "enthalpy_at_25_°C_eV": {"CCSD(T)": 5.51, "ωB97M-V": 6.73, "ωB97M(2)": 6.56}}}, "doses": [{"dose": "Ir(C2H4)2Cp", "sum": "Ir(C2H4)2Cp(g) → Ir(s) + CCHCHCHC* + CCHCHC* + 4 H2(g)", "steps": [{"step": "Ir(C2H4)2Cp(g) → Ir(C2H4)2(Cp)*", "rev-vdW-DF2": [-1.07, 0.0, 3.7, 3.6, 3.6], "r²SCAN+rVV10": [-1.4, 0.0, 3.7, 3.6, 3.6], "optB88-vdW": [-1.12, 0.0, 3.7, 3.6, 3.6], "RPBE": [0.33, 0.33, -5.7, -5.0, -4.4]}, {"step": "Ir(C2H4)2(Cp)* → Ir(cyclo[CCHCHCHCH])(C2H4)2* + H*", "note": "Its lowest proposed path had no saddle. Any further barrier is the height of a pose on that path over the lowest one.", "rev-vdW-DF2": [-2.71, 0.16, 11.9, 12.1, 12.3], "r²SCAN+rVV10": [-3.01, 0.17, 11.8, 12.1, 12.2], "optB88-vdW": [-2.52, 0.18, 11.7, 12.0, 12.1], "RPBE": [-1.62, 0.3, 10.5, 11.0, 11.3], "log10_prefactor": 13.6}, {"step": "Ir(cyclo[CCHCHCHCH])(C2H4)2* → Ir(C2H4)2* + cyclo[CCHCHCHCH]*", "rev-vdW-DF2": [0.58, 0.83, 5.3, 6.8, 7.8], "r²SCAN+rVV10": [0.5, 0.88, 4.7, 6.3, 7.4], "optB88-vdW": [0.6, 0.73, 6.3, 7.6, 8.5], "RPBE": [0.51, 0.69, 6.7, 8.0, 8.9], "bonds_at_the_saddle": "Ir–C 3.17 Å", "log10_prefactor": 14.0}, {"step": "Ir(C2H4)2* → Ir(C2H4)* + C2H4*", "rev-vdW-DF2": [-0.24, 0.26, 10.0, 10.4, 10.7], "r²SCAN+rVV10": [-0.21, 0.28, 9.7, 10.2, 10.5], "optB88-vdW": [-0.24, 0.27, 9.8, 10.3, 10.6], "RPBE": [-0.31, 0.32, 9.4, 9.9, 10.2], "bonds_at_the_saddle": "Ir–C 2.86 Å", "log10_prefactor": 12.7}, {"step": "cyclo[CCHCHCHCH]* → CHCHCHCHC*", "rev-vdW-DF2": [-0.77, 0.88, 4.1, 5.6, 6.8], "r²SCAN+rVV10": [-0.87, 0.86, 4.3, 5.9, 7.0], "optB88-vdW": [-0.73, 0.92, 3.6, 5.3, 6.5], "RPBE": [-0.75, 0.9, 3.9, 5.5, 6.7], "bonds_at_the_saddle": "C–C 2.00 Å", "log10_prefactor": 13.4}, {"step": "CHCHCHCHC* → CCHCHCHC* + H*", "rev-vdW-DF2": [-0.17, 0.52, 9.1, 9.9, 10.5], "r²SCAN+rVV10": [-0.21, 0.49, 9.4, 10.2, 10.7], "optB88-vdW": [-0.2, 0.55, 8.8, 9.7, 10.3], "RPBE": [-0.25, 0.49, 9.4, 10.1, 10.7], "bonds_at_the_saddle": "C–H 1.32 Å", "log10_prefactor": 14.4}, {"step": "Ir(C2H4)* → Ir* + C2H4*", "rev-vdW-DF2": [0.68, 1.09, 0.6, 2.5, 3.9], "r²SCAN+rVV10": [0.74, 1.11, 0.4, 2.4, 3.8], "optB88-vdW": [0.67, 1.12, 0.3, 2.3, 3.7], "RPBE": [1.04, 1.48, -3.6, -0.9, 1.0], "bonds_at_the_saddle": "Ir–C 2.36 Å", "log10_prefactor": 12.1}, {"step": "C2H4* → CH2CH* + H*", "times": "2", "rev-vdW-DF2": [-0.17, 0.28, 10.9, 11.2, 11.4], "r²SCAN+rVV10": [-0.25, 0.2, 11.7, 11.8, 12.0], "optB88-vdW": [-0.08, 0.4, 9.6, 10.1, 10.5], "RPBE": [-0.06, 0.39, 9.7, 10.2, 10.6], "bonds_at_the_saddle": "C–H 1.48 Å", "log10_prefactor": 13.6}, {"step": "CH2CH* → C2H2* + H*", "rev-vdW-DF2": [-0.35, 0.32, 10.6, 11.1, 11.4], "r²SCAN+rVV10": [-0.48, 0.21, 11.8, 12.0, 12.2], "optB88-vdW": [-0.29, 0.42, 9.5, 10.2, 10.6], "RPBE": [-0.29, 0.38, 10.0, 10.5, 10.9], "bonds_at_the_saddle": "C–H 1.37 Å", "log10_prefactor": 13.8}, {"step": "CH2CH* → CH2C* + H*", "rev-vdW-DF2": [-0.45, 0.17, 12.1, 12.3, 12.5], "r²SCAN+rVV10": [-0.6, 0.04, 13.0, 13.1, 13.1], "optB88-vdW": [-0.39, 0.26, 11.2, 11.6, 11.8], "RPBE": [-0.42, 0.19, 11.9, 12.1, 12.3], "bonds_at_the_saddle": "C–H 1.39 Å", "log10_prefactor": 13.8}, {"step": "C2H2* → 2 CH*", "rev-vdW-DF2": [-0.63, 0.63, 6.7, 7.7, 8.5], "r²SCAN+rVV10": [-0.71, 0.61, 6.9, 7.9, 8.7], "optB88-vdW": [-0.56, 0.67, 6.2, 7.4, 8.2], "RPBE": [-0.58, 0.66, 6.4, 7.5, 8.3], "bonds_at_the_saddle": "C–C 2.33 Å", "log10_prefactor": 13.3}, {"step": "CH2C* → CHC* + H*", "rev-vdW-DF2": [0.66, 1.44, -0.1, 2.3, 4.0], "r²SCAN+rVV10": [0.58, 1.46, -0.4, 2.0, 3.8], "optB88-vdW": [0.72, 1.5, -0.8, 1.7, 3.5], "RPBE": [0.75, 1.55, -1.3, 1.3, 3.1], "bonds_at_the_saddle": "C–H 1.60 Å", "log10_prefactor": 14.9}, {"step": "CHC* + CH* → CHCHC*", "rev-vdW-DF2": [0.0, 1.27, -0.5, 1.8, 3.4], "r²SCAN+rVV10": [0.08, 1.4, -1.9, 0.7, 2.5], "optB88-vdW": [-0.05, 1.25, -0.3, 2.0, 3.6], "RPBE": [-0.01, 1.27, -0.6, 1.8, 3.4], "bonds_at_the_saddle": "C–C 2.00 Å", "log10_prefactor": 13.0}, {"step": "CH* → C* + H*", "rev-vdW-DF2": [0.47, 1.1, 2.6, 4.5, 5.8], "r²SCAN+rVV10": [0.37, 1.05, 3.2, 4.9, 6.2], "optB88-vdW": [0.5, 1.17, 1.9, 3.9, 5.3], "RPBE": [0.54, 1.17, 1.9, 3.9, 5.3], "bonds_at_the_saddle": "C–H 1.53 Å", "log10_prefactor": 14.2}, {"step": "CHCHC* + C* → CCHCHC*", "rev-vdW-DF2": [-0.53, 1.12, 1.2, 3.2, 4.7], "r²SCAN+rVV10": [-0.42, 1.27, -0.4, 1.9, 3.6], "optB88-vdW": [-0.54, 1.12, 1.2, 3.3, 4.7], "RPBE": [-0.57, 1.12, 1.2, 3.3, 4.7], "bonds_at_the_saddle": "C–C 2.13 Å", "log10_prefactor": 13.1}, {"step": "2 H* → H2*", "times": "4", "rev-vdW-DF2": [0.96, 1.01, 4.0, 6.0, 7.3], "r²SCAN+rVV10": [1.18, 1.19, 2.2, 4.4, 6.0], "optB88-vdW": [0.88, 0.95, 4.7, 6.5, 7.8], "RPBE": [0.77, 0.93, 4.9, 6.7, 7.9], "bonds_at_the_saddle": "H–H 0.76 Å", "log10_prefactor": 14.9}, {"step": "H2* → H2(g)", "times": "4", "rev-vdW-DF2": [0.05, 0.05, 11.1, 11.0, 11.0], "r²SCAN+rVV10": [0.06, 0.06, 11.0, 10.9, 10.9], "optB88-vdW": [0.06, 0.06, 11.0, 10.9, 10.9], "RPBE": [-0.02, 0.0, 11.8, 11.6, 11.5], "log10_prefactor": 11.4}, {"step": "Ir* → Ir(s)", "reaction_energy_eV": {"rev-vdW-DF2": -1.83, "r²SCAN+rVV10": -1.93, "optB88-vdW": -1.73, "RPBE": -1.72}}]}, {"dose": "N2H4", "sum": "CCHCHCHC* + CCHCHC* + 9/2 N2H4(g) → 9 HCN(g) + 7 H2(g)", "steps": [{"step": "CCHCHCHC* → CHCHCHC* + C*", "rev-vdW-DF2": [0.59, 1.66, -4.9, -1.9, 0.2], "r²SCAN+rVV10": [0.45, 1.64, -4.8, -1.8, 0.3], "optB88-vdW": [0.71, 1.67, -5.1, -2.1, 0.1], "RPBE": [0.73, 1.72, -5.6, -2.5, -0.3], "bonds_at_the_saddle": "C–C 2.58 Å", "log10_prefactor": 12.6}, {"step": "N2H4(g) → N2H4*", "times": "9/2", "rev-vdW-DF2": [-1.73, 0.0, 5.2, 5.1, 5.1], "r²SCAN+rVV10": [-1.99, 0.0, 5.2, 5.1, 5.1], "optB88-vdW": [-1.65, 0.0, 5.2, 5.1, 5.1], "RPBE": [-0.74, 0.0, 5.2, 5.1, 5.1]}, {"step": "N2H4* → NH2NH* + H*", "times": "9/2", "rev-vdW-DF2": [-0.33, 0.69, 7.1, 8.1, 8.8], "r²SCAN+rVV10": [-0.4, 0.74, 6.6, 7.7, 8.4], "optB88-vdW": [-0.3, 0.71, 6.9, 7.9, 8.6], "RPBE": [-0.24, 0.72, 6.8, 7.8, 8.5], "bonds_at_the_saddle": "N–H 1.47 Å", "log10_prefactor": 14.1}, {"step": "NH2NH* → NH2* + NH*", "times": "9/2", "rev-vdW-DF2": [-1.06, 0.65, 7.7, 8.7, 9.5], "r²SCAN+rVV10": [-1.12, 0.77, 6.4, 7.7, 8.6], "optB88-vdW": [-1.07, 0.61, 8.1, 9.1, 9.8], "RPBE": [-1.03, 0.63, 7.9, 8.9, 9.7], "bonds_at_the_saddle": "N–N 2.04 Å", "log10_prefactor": 14.5}, {"step": "NH2* → NH* + H*", "times": "9/2", "rev-vdW-DF2": [-0.21, 1.04, 3.8, 5.5, 6.6], "r²SCAN+rVV10": [-0.25, 1.05, 3.7, 5.4, 6.6], "optB88-vdW": [-0.19, 1.1, 3.2, 5.0, 6.2], "RPBE": [-0.15, 1.13, 2.9, 4.7, 6.0], "bonds_at_the_saddle": "N–H 1.36 Å", "log10_prefactor": 14.6}, {"step": "NH* → H* + N*", "times": "9", "rev-vdW-DF2": [0.21, 1.19, 2.1, 4.1, 5.5], "r²SCAN+rVV10": [0.14, 1.21, 2.0, 4.0, 5.4], "optB88-vdW": [0.23, 1.24, 1.6, 3.7, 5.1], "RPBE": [0.23, 1.2, 2.1, 4.1, 5.5], "bonds_at_the_saddle": "N–H 1.41 Å", "log10_prefactor": 14.6}, {"step": "CHCHCHC* → CHCHC* + CH*", "times": "2", "rev-vdW-DF2": [-0.22, 0.89, 4.4, 6.0, 7.1], "r²SCAN+rVV10": [-0.3, 0.92, 4.0, 5.7, 6.8], "optB88-vdW": [-0.18, 0.94, 3.8, 5.5, 6.7], "RPBE": [-0.19, 0.93, 3.9, 5.6, 6.7], "bonds_at_the_saddle": "C–C 1.95 Å", "log10_prefactor": 13.7}, {"step": "CHCHC* → CHC* + CH*", "times": "2", "rev-vdW-DF2": [0.0, 1.27, 0.6, 2.9, 4.5], "r²SCAN+rVV10": [-0.08, 1.32, 0.2, 2.5, 4.1], "optB88-vdW": [0.05, 1.3, 0.4, 2.7, 4.3], "RPBE": [0.01, 1.29, 0.5, 2.8, 4.4], "bonds_at_the_saddle": "C–C 2.00 Å", "log10_prefactor": 14.1}, {"step": "CHC* → CH* + C*", "times": "2", "rev-vdW-DF2": [-0.72, 0.72, 5.1, 6.4, 7.3], "r²SCAN+rVV10": [-0.79, 0.73, 5.1, 6.4, 7.3], "optB88-vdW": [-0.68, 0.74, 5.0, 6.3, 7.2], "RPBE": [-0.65, 0.76, 4.8, 6.1, 7.1], "bonds_at_the_saddle": "C–C 2.29 Å", "log10_prefactor": 12.8}, {"step": "CH* → C* + H*", "times": "6", "values": "as above"}, {"step": "CCHCHC* + H* → CHCHCHC*", "rev-vdW-DF2": [0.28, 0.6, 6.7, 7.8, 8.5], "r²SCAN+rVV10": [0.36, 0.63, 6.4, 7.5, 8.3], "optB88-vdW": [0.21, 0.64, 6.3, 7.4, 8.2], "RPBE": [0.22, 0.61, 6.5, 7.7, 8.4], "bonds_at_the_saddle": "C–H 1.46 Å", "log10_prefactor": 13.0}, {"step": "C* + N* → CN*", "times": "9", "rev-vdW-DF2": [0.52, 2.03, -7.8, -4.0, -1.4], "r²SCAN+rVV10": [0.6, 2.18, -9.3, -5.3, -2.5], "optB88-vdW": [0.37, 2.03, -7.7, -4.0, -1.4], "RPBE": [0.28, 1.96, -7.0, -3.4, -0.8], "bonds_at_the_saddle": "C–N 1.79 Å", "log10_prefactor": 13.8}, {"step": "CN* + H* → HCN*", "times": "9", "rev-vdW-DF2": [-0.1, 0.95, 2.7, 4.4, 5.6], "r²SCAN+rVV10": [0.01, 1.07, 1.4, 3.3, 4.7], "optB88-vdW": [-0.05, 1.04, 1.8, 3.6, 4.9], "RPBE": [-0.02, 1.02, 2.0, 3.8, 5.1], "bonds_at_the_saddle": "C–H 1.32 Å", "log10_prefactor": 12.8}, {"step": "HCN* → HCN(g)", "times": "9", "rev-vdW-DF2": [1.42, 1.42, 2.4, 5.0, 6.7], "r²SCAN+rVV10": [1.67, 1.67, -0.2, 2.8, 4.9], "optB88-vdW": [1.27, 1.27, 3.9, 6.2, 7.8], "RPBE": [0.67, 0.67, 10.3, 11.5, 12.3], "log10_prefactor": 17.4}, {"step": "2 H* → H2*", "times": "7", "values": "as above"}, {"step": "H2* → H2(g)", "times": "7", "values": "as above"}]}]}, "competing_reactions": {"fastest_steps_of_each_reactant_and_ligand": {"Ir(C2H4)2(Cp)*": [{"step": "Ir(C2H4)2(Cp)* → Ir(cyclo[CCHCHCHCH])(C2H4)2* + H*", "values": "as above"}, {"step": "Ir(C2H4)2(Cp)* → Ir(C2H4)2Cp(g)", "rev-vdW-DF2": [1.07, 1.07, 7.5, 9.4, 10.7], "r²SCAN+rVV10": [1.4, 1.4, 4.0, 6.5, 8.2], "optB88-vdW": [1.12, 1.12, 6.9, 8.9, 10.3], "RPBE": [-0.33, 0.0, 13.0, 13.1, 13.1], "log10_prefactor": 18.8}, {"step": "Ir(C2H4)2(Cp)* → Ir(C2H4)2* + (Cp)*", "note": "Its top isn't a converged saddle, but is held where a learned potential's was.", "rev-vdW-DF2": [-2.73, 0.56, 8.2, 9.2, 9.9], "r²SCAN+rVV10": [-3.06, 0.61, 7.7, 8.8, 9.5], "optB88-vdW": [-2.58, 0.62, 7.6, 8.7, 9.5], "RPBE": [-1.78, 0.76, 6.1, 7.5, 8.4], "log10_prefactor": 14.1}], "N2H4*": [{"step": "N2H4* → 2 NH2*", "rev-vdW-DF2": [-1.17, 0.23, 11.1, 11.4, 11.6], "r²SCAN+rVV10": [-1.27, 0.32, 10.1, 10.6, 10.9], "optB88-vdW": [-1.18, 0.18, 11.5, 11.8, 12.0], "RPBE": [-1.12, 0.2, 11.4, 11.6, 11.8], "bonds_at_the_saddle": "N–N 1.89 Å", "log10_prefactor": 13.4}, {"step": "N2H4* → NH2NH* + H*", "values": "as above"}, {"step": "N2H4* → N2H4(g)", "rev-vdW-DF2": [1.73, 1.73, -0.2, 2.8, 4.9], "r²SCAN+rVV10": [1.99, 1.99, -3.1, 0.4, 2.9], "optB88-vdW": [1.65, 1.65, 0.6, 3.5, 5.4], "RPBE": [0.74, 0.74, 10.3, 11.4, 12.2], "log10_prefactor": 18.0}], "C2H4*": [{"step": "C2H4* → CH2CH* + H*", "values": "as above"}, {"step": "C2H4* → C2H4(g)", "rev-vdW-DF2": [1.39, 1.39, 2.7, 5.1, 6.8], "r²SCAN+rVV10": [1.6, 1.6, 0.4, 3.2, 5.2], "optB88-vdW": [1.35, 1.35, 3.1, 5.5, 7.1], "RPBE": [0.61, 0.61, 11.0, 12.0, 12.7], "log10_prefactor": 17.3}, {"step": "C2H4* → 2 CH2*", "rev-vdW-DF2": [0.34, 1.45, -1.7, 0.9, 2.8], "r²SCAN+rVV10": [0.27, 1.45, -1.7, 0.9, 2.8], "optB88-vdW": [0.41, 1.52, -2.4, 0.4, 2.3], "RPBE": [0.42, 1.54, -2.6, 0.2, 2.1], "bonds_at_the_saddle": "C–C 2.07 Å", "log10_prefactor": 13.7}], "(Cp)*": [{"step": "(Cp)* → cyclo[CCHCHCHCH]* + H*", "rev-vdW-DF2": [0.6, 1.15, 2.8, 4.7, 6.0], "r²SCAN+rVV10": [0.56, 1.15, 2.8, 4.7, 6.0], "optB88-vdW": [0.66, 1.21, 2.1, 4.1, 5.6], "RPBE": [0.68, 1.21, 2.2, 4.2, 5.6], "bonds_at_the_saddle": "C–H 1.57 Å", "log10_prefactor": 14.8}, {"step": "(Cp)* → CHCHCHCHCH*", "rev-vdW-DF2": [0.11, 1.13, 1.6, 3.7, 5.1], "r²SCAN+rVV10": [0.09, 1.17, 1.3, 3.4, 4.8], "optB88-vdW": [0.15, 1.19, 1.0, 3.2, 4.7], "RPBE": [0.19, 1.21, 0.9, 3.0, 4.5], "bonds_at_the_saddle": "C–C 2.02 Å", "log10_prefactor": 13.6}]}, "the_precursor_alone": {"about": "One dose and purge of the precursor on the clean face at 400 °C, in rev-vdW-DF2's simulation.", "gases_given_off_less_taken_up_per_nm2": {"H2(g)": 7.0, "Ir(C2H4)2Cp(g)": -1.9, "C2H4(g)": 0.46}, "left_on_each_nm2": {"CCHCHC*": 2.9, "CCHCHCHC*": 0.77, "C*": 0.15}, "one_of_its_routes": "Ir(C2H4)2Cp(g) → Ir(s) + CCHCHCHC* + 2 C2H4(g) + H2(g)", "steps": [{"step": "Ir(C2H4)2Cp(g) → Ir(C2H4)2(Cp)*", "values": "as above"}, {"step": "Ir(C2H4)2(Cp)* → Ir(cyclo[CCHCHCHCH])(C2H4)2* + H*", "values": "as above"}, {"step": "Ir(cyclo[CCHCHCHCH])(C2H4)2* → Ir(C2H4)2* + cyclo[CCHCHCHCH]*", "values": "as above"}, {"step": "Ir(C2H4)2* → Ir(C2H4)* + C2H4*", "values": "as above"}, {"step": "cyclo[CCHCHCHCH]* → CHCHCHCHC*", "values": "as above"}, {"step": "CHCHCHCHC* → CCHCHCHC* + H*", "values": "as above"}, {"step": "Ir(C2H4)* → Ir* + C2H4*", "values": "as above"}, {"step": "C2H4* → C2H4(g)", "times": "2", "values": "as above"}, {"step": "2 H* → H2*", "values": "as above"}, {"step": "H2* → H2(g)", "values": "as above"}, {"step": "Ir* → Ir(s)", "values": "as above"}]}, "by_thermodynamics": {"about": "Each reactant's most favourable overall reaction by itself or with the film, whatever its rate, among the calculated solids and this network's gases, by rev-vdW-DF2's free energy at 300 °C.", "Ir(C2H4)2Cp": {"reaction": "Ir(C2H4)2Cp(g) → Ir(s) + 23/4 C(s) + 13/4 CH4(g)", "electronic energy, and free energy at 200, 300 and 400 °C with each gas at 1 bar, in eV": {"rev-vdW-DF2": [-5.13, -6.44, -6.68, -6.92], "r²SCAN+rVV10": [-5.27, -6.58, -6.82, -7.06], "optB88-vdW": [-5.21, -6.52, -6.77, -7.0], "RPBE": [-4.32, -5.63, -5.88, -6.11]}, "agreement": "The functionals agree on the sign at 300 °C, where they differ by up to 0.94 eV, or 14% of its mean size."}, "N2H4": {"reaction": "N2H4(g) → 2 H2(g) + N2(g)", "electronic energy, and free energy at 200, 300 and 400 °C with each gas at 1 bar, in eV": {"rev-vdW-DF2": [-0.21, -1.88, -2.13, -2.38], "r²SCAN+rVV10": [-0.06, -1.73, -1.98, -2.23], "optB88-vdW": [-0.34, -2.0, -2.25, -2.51], "RPBE": [-0.4, -2.07, -2.32, -2.57]}, "agreement": "The functionals agree on the sign at 300 °C, where they differ by up to 0.34 eV, or 16% of its mean size."}}, "decomposition_in_the_gas": {"method": "Single points in Gaussian bases in our DFT code, on PBE0-D3(BJ) structures, for the single steps that a search with the learned potential OrbMol-v2 found likeliest. Saddles have transition-state theory's rates, and bonds that break without one a ceiling, from rejoining at every collision. The rates are for 10 Pa of the vapour in 100 Pa of N2, and are forward ones alone, so less is lost where the products rejoin. Surfaces, chains and routes of several steps aren't counted, and can be far faster. Against 5 measured rates of silanes' and aluminium alkyls' eliminations at high pressure, the rates were off by a mean factor of 18.1 in ωB97M-V, 19.8 in PBE0-D3(BJ) and 86.0 in r²SCAN-D4. As free-energy barriers, in ωB97M-V, 8 differences between them of over 0.2 eV (0.68 on average) were 29% off, and 100% had the right sign. So ωB97M-V missed our pass mark (tenfold, with differences under 50% off and 85% right in sign). No transition metal's rate was checked, nor the slowing at low pressure. These rates aren't in the simulation.", "Ir(C2H4)2Cp": {"fastest_at_400_°C": "Ir(C2H4)2Cp → Ir(C2H4)Cp + C2H4", "log10 of a ceiling on the calculated channels' forward rate per second at 200, 300 and 400 °C": {"ωB97M-V": [-3.6, 0.2, 2.9], "PBE0-D3(BJ)": [-4.6, -0.6, 2.2], "r²SCAN-D4": [-4.5, -0.5, 2.4], "ωB97M(2)": [-5.3, -1.1, 1.8], "CCSD(T)": [-4.0, -0.1, 2.7]}}, "N2H4": {"fastest_at_400_°C": "N2H4 → 2 NH2", "doubts": ["The total lacks N2H4 → NHNH + H2, which has no rate but may be faster."], "log10 of a ceiling on the calculated channels' forward rate per second at 200, 300 and 400 °C": {"ωB97M-V": [-16.7, -11.6, -8.0], "PBE0-D3(BJ)": [-16.1, -11.1, -7.6], "r²SCAN-D4": [-13.5, -9.0, -5.9], "ωB97M(2)": [-16.8, -11.7, -8.1], "CCSD(T)": [-15.6, -10.7, -7.3]}}}}, "simulated_growth": {"about": "Simulated every 25 °C. Growth is the metal's atoms a nm² in the last cycle, and counts from 0.15. It's unlimited, as in chemical vapour deposition, if it's over 30 or if a dose of the precursor by itself still deposits over a quarter as much after 200 to 1,900 s of it, on the shared steps, which lack any traps or routes that this cycle's add. That deposit may then still be changing, by tenfold or more. What one reactant deposits otherwise is named at about that share, and etching is a net loss of the metal. Such rates assume an endless supply of gas. Self-limited growth needn't be saturated, since the cycle may clear the residues that stop a reactant by itself. A window is where growth is self-limited, the metal's share of the deposit is within 9 at.% of the film's, the precursor doesn't go on depositing with its residues, and no foreign solid is named. One is named only if it's favoured at the end of every dose (in unlimited growth, of the precursor's), among the elements and the incomplete set of compounds, nearly all binary, that were calculated. The face also has to hold over one atom a nm² of each of its foreign elements, even if only in whole ligands, so a solid may be favoured within a window too. Of several, the one that gains most for each of its atoms is named, though another may be more stable. All four functionals put every checked deposition from a halide, a carbonyl or RuO4 too far uphill, by about half of its enthalpy's mean size, so a lack of growth, or etching, may be false even where they agree.", "doubt": "The precursor's carbon has no sink in the model's main runs, so any that stays shuts the face, and limits the growth by assumption. A lack of deposition by the precursor alone, or a window's upper end, is therefore no sign that it's stable. In the other limit, if its carbon can also become graphite with no barrier, which may be too easy, the precursor alone first goes on depositing at 400 °C in rev-vdW-DF2. Only bare C atoms and chains become graphite, so any other fragments can jam the face, and delay that by over 100 K. Near or below the simulated amounts of NH*, DFT's layers rebuild the face or react, so their saturation is unsure, and a real face may go on reacting. Whether rev-vdW-DF2 has a window rests on which adsorbates are assumed to crowd each other.", "rev-vdW-DF2": {"outcomes": {"50 to 325 °C": "no growth of Ir, with solid C favoured", "350 to 650 °C": "self-limited growth"}, "°C": [100, 150, 200, 250, 300, 350, 400], "Ir in a cycle": [0, 0, 0, 0, 0, 1.8, 1.9], "Ir from the precursor alone, with no sink for its carbon": [0, 0.0092, 0.013, 0, 0, 0, 0], "Ir from the precursor alone, if its residues can form solids, and its carbon graphite, with no barrier": [0, 0.0069, 0.0083, 0, 0, 0, 3.0], "still_changing_in_the_last_cycle": "125 to 150 °C", "C left in broken ligands by its first dose": [9.1, 8.0, 11, 13, 15, 16, 16], "at_325_°C_where_the_cycles_give_no_growth": {"left_on_each_nm2": {"N*": 5.6, "CCHCHC*": 4.4}, "most_limiting_step": "N2H4* → NH2NH* + H*, in the dose and purge of N2H4. Its barrier on the bare face is 0.69 eV. Made ten times faster both ways, it raises the growth a few cycles later from 0.00012 to 0.0013, the most of 36 tried that pile up no residue. Over the last 20 of 200 more cycles the mean growth is 0.0015 with that haste, and 0.00012 without."}}, "r²SCAN+rVV10": {"outcomes": {"50 °C": "no growth of Ir", "75 to 350 °C": "no growth of Ir, with solid C favoured", "375 °C": "self-limited growth, with solid C favoured", "400 to 650 °C": "self-limited growth"}, "°C": [100, 150, 200, 250, 300, 350, 400], "Ir in a cycle": [0, 0.037, 0, 0, 0, 0, 1.9], "Ir from the precursor alone, with no sink for its carbon": [0, 0, 0.0091, 0, 0, 0, 0], "Ir from the precursor alone, if its residues can form solids, and its carbon graphite, with no barrier": [0, 0.0053, 0.0053, 0, 0, 0, 0.017], "still_changing_in_the_last_cycle": "175 °C", "C left in broken ligands by its first dose": [9.2, 9.1, 9.8, 14, 16, 16, 16], "at_350_°C_where_the_cycles_give_no_growth": {"left_on_each_nm2": {"N*": 6.0, "CCHCHC*": 4.3}, "most_limiting_step": "N2H4* → NH2NH* + H*, in the dose and purge of N2H4. Its barrier on the bare face is 0.74 eV. Made ten times faster both ways, it raises the growth a few cycles later from 0.0043 to 1.7, the most of 39 tried that pile up no residue. Over the last 20 of 200 more cycles the mean growth is 1.7 with that haste, and 0.0043 without."}}, "optB88-vdW": {"outcomes": {"50 to 325 °C": "no growth of Ir, with solid C favoured", "350 °C": "self-limited growth, with solid C favoured", "375 to 650 °C": "self-limited growth"}, "°C": [100, 150, 200, 250, 300, 350, 400], "Ir in a cycle": [0, 0.014, 0, 0, 0, 1.2, 2.0], "Ir from the precursor alone, with no sink for its carbon": [0, 0.0074, 0.0082, 0, 0, 0, 0], "Ir from the precursor alone, if its residues can form solids, and its carbon graphite, with no barrier": [0, 0.014, 0.0059, 0, 0, 0, 2.9], "C left in broken ligands by its first dose": [8.9, 5.6, 7.0, 14, 15, 15, 16], "at_325_°C_where_the_cycles_give_no_growth": {"left_on_each_nm2": {"N*": 5.3, "CCHCHC*": 4.3}, "most_limiting_step": "CHCHC* → CHC* + CH*, in the dose and purge of N2H4. Its barrier on the bare face is 1.30 eV. Made ten times faster both ways, it raises the growth a few cycles later from 0.00024 to 0.00072, the most of 40 tried that pile up no residue. Over the last 20 of 200 more cycles the mean growth is 0.00098 with that haste, and 0.00024 without."}}, "RPBE": {"outcomes": {"50 to 650 °C": "no growth of Ir"}, "°C": [100, 150, 200, 250, 300, 350, 400], "Ir in a cycle": [0, 0, 0, 0, 0, 0, 0], "Ir from the precursor alone, with no sink for its carbon": [0, 0, 0, 0, 0, 0, 0], "Ir from the precursor alone, if its residues can form solids, and its carbon graphite, with no barrier": [0, 0, 0, 0, 0, 0, 0], "C left in broken ligands by its first dose": [0, 0, 0, 0, 0, 0, 0], "at_400_°C_where_the_cycles_give_no_growth": {"left_on_each_nm2": {"N*": 3.9}, "most_limiting_step": "Ir(C2H4)2(Cp)* → Ir(cyclo[CCHCHCHCH])(C2H4)2* + H*, in the dose and purge of Ir(C2H4)2Cp. Its barrier on the bare face is 0.30 eV. Made ten times faster both ways, it raises the growth a few cycles later from 1.5e-05 to 0.00014, the most of 36 tried that pile up no residue. Over the last 20 of 200 more cycles the mean growth is 0.00014 with that haste, and 1.5e-05 without."}}, "rev-vdW-DF2, if every adsorbate crowds every other": {"50 to 450 °C": "no growth of Ir, with solid C favoured", "475 to 500 °C": "self-limited growth, with solid C favoured", "525 to 650 °C": "self-limited growth"}}, "one_simulated_cycle": {"about": "Cycle 3 of rev-vdW-DF2's simulation at 375 °C, on each nm². Only the largest amounts are given.", "doses": [{"dose": "Ir(C2H4)2Cp", "gases_given_off_less_taken_up": {"H2(g)": 6.8, "Ir(C2H4)2Cp(g)": -1.9, "HCN(g)": 0.85, "C2H4(g)": 0.4, "N2(g)": 0.015}, "left_after_its_purge": {"N*": 3.9, "CCHCHC*": 1.9, "CCHCHCHC*": 1.5, "C*": 0.053}}, {"dose": "N2H4", "gases_given_off_less_taken_up": {"H2(g)": 220000, "N2H4(g)": -120000, "N2(g)": 110000, "NH3(g)": 13000, "NHNH(g)": 6800, "HCN(g)": 15}, "left_after_its_purge": {"N*": 4.8}}]}, "simulated_window_up_to_400_°C": {"rev-vdW-DF2": "350 to 400 °C", "r²SCAN+rVV10": "400 °C", "optB88-vdW": "375 to 400 °C", "RPBE": "none", "agreement": "The functionals disagree on whether there is one.", "rev-vdW-DF2, if every adsorbate crowds every other": "none", "what the precursor's own deposition leaves of each window if its carbon can also become graphite with no barrier": {"rev-vdW-DF2": "350 to 375 °C", "r²SCAN+rVV10": "400 °C", "optB88-vdW": "375 °C"}, "caveat": "Within rev-vdW-DF2's window, a long dose of the precursor by itself favours solid C. It might go on decomposing on that solid, which the model can't show, so a real window may end far lower.", "solids_within_a_cycle": "At 375 °C rev-vdW-DF2 favours solid C after Ir(C2H4)2Cp, by 0.78 eV an atom. The model keeps such atoms on top, for another dose to remove, so a real film may be less pure, or that solid.", "self-limited growth, without the window's other conditions": {"rev-vdW-DF2": "350 to 400 °C", "r²SCAN+rVV10": "375 to 400 °C", "optB88-vdW": "350 to 400 °C", "RPBE": "none"}}}